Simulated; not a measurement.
{"formula": "Ga2ThBr6", "space_group": "Pnnm", "property": "phonon spectrum", "method": {"name": "harmonic phonons by finite displacements in r²SCAN+rVV10", "program": "Our DFT code for the forces and phonopy 4.13 for the interpolation, with our own scripts for the force constants and sums", "known_error": "In our tests of r²SCAN, 11 of 136 crystals with a measured structure had an imaginary mode, and in 7 crystals whose lowest mode was at 20i to 73i cm⁻¹, VASP's lay within 9 cm⁻¹ of it."}, "notes": ["The force constants are from frozen waves at 8 distinct wavevectors, on a superlattice that is at least 12 Å across.", "The LO–TO splitting is from Born charges and ε∞ found by perturbation theory in our DFT code with r²SCAN.", "The optical frequencies at Γ are without the shift of the longitudinal modes.", "The zone's boundary is listed only where a wave doubles the cell.", "The dispersion's lines are in the reciprocal axes of the conventional cell, and run from Γ up to the wave that doubles the primitive cell. A point with * is interpolated, which is least sure for the lowest branches, and can make a real mode imaginary. At ζ = 0 the longitudinal modes have their shift for that direction.", "A negative frequency is an imaginary one.", "Wavevectors q are in the reciprocal axes of the conventional cell.", "The vibrations are calculated without spin–orbit coupling, which can shift them with such heavy atoms.", "The remaining notes are on the crystal's structure and ground state.", "The gap of a halide in r²SCAN+rVV10 is typically 25 to 35% too narrow, by our tests."], "caution": "Some of these results are doubtful; see the notes after them.", "values": {"has_imaginary_modes": true, "most_imaginary_frequency_cm-1": -17, "most_imaginary_at": "Γ", "highest_frequency_cm-1": 201, "optical_frequencies_at_gamma_cm-1": [-17, 16, 23, 28, 30, 34, 37, 38, 44, 46, 48, 52, 52, 54, 54, 56, 61, 61, 62, 64, 64, 66, 67, 69, 70, 71, 75, 75, 78, 78, 79, 80, 80, 82, 88, 90, 93, 97, 103, 141, 143, 144, 153, 166, 167, 169, 176, 179, 179, 180, 190], "highest_longitudinal_frequency_at_gamma_cm-1": 201, "frequencies_at_zone_boundary_cm-1": {"q = (0, 0, 1/2)": [-9, -9, 13, 13, 20, 20, 24, 24, 32, 32, 45, 45, 49, 49, 53, 53, 54, 54, 57, 57, 61, 61, 66, 66, 67, 67, 69, 69, 71, 71, 76, 76, 80, 80, 85, 85, 90, 90, 92, 92, 103, 103, 143, 143, 148, 148, 168, 168, 178, 178, 179, 179, 196, 196], "q = (0, 1/2, 1/2)": [13, 13, 19, 19, 22, 22, 28, 28, 35, 35, 42, 42, 47, 47, 48, 48, 53, 53, 55, 55, 61, 61, 65, 65, 65, 65, 72, 72, 72, 72, 76, 76, 79, 79, 84, 84, 88, 88, 96, 96, 114, 114, 143, 143, 148, 148, 166, 166, 171, 171, 180, 180, 198, 198], "q = (1/2, 0, 1/2)": [13, 13, 21, 21, 24, 24, 28, 28, 30, 30, 41, 41, 46, 46, 52, 52, 56, 56, 57, 57, 62, 62, 64, 64, 66, 66, 69, 69, 74, 74, 76, 76, 80, 80, 85, 85, 89, 89, 92, 92, 92, 92, 144, 144, 153, 153, 169, 169, 175, 175, 178, 178, 181, 181], "q = (1/2, 0, 0)": [14, 14, 14, 14, 25, 25, 29, 29, 37, 37, 40, 40, 47, 47, 48, 48, 52, 52, 60, 60, 63, 63, 63, 63, 68, 68, 69, 69, 69, 69, 76, 76, 82, 82, 83, 83, 86, 86, 91, 91, 100, 100, 147, 147, 148, 148, 171, 171, 175, 175, 178, 178, 183, 183], "q = (0, 1/2, 0)": [16, 16, 20, 20, 22, 22, 24, 24, 37, 37, 41, 41, 47, 47, 50, 50, 51, 51, 57, 57, 61, 61, 63, 63, 66, 66, 71, 71, 73, 73, 76, 76, 80, 80, 82, 82, 89, 89, 95, 95, 114, 114, 143, 143, 145, 145, 167, 167, 176, 176, 180, 180, 195, 195], "q = (1/2, 1/2, 1/2)": [22, 22, 25, 25, 29, 29, 30, 30, 34, 34, 34, 34, 43, 43, 47, 47, 52, 52, 54, 54, 59, 59, 66, 66, 70, 70, 71, 71, 73, 73, 78, 78, 80, 80, 86, 86, 90, 90, 93, 93, 95, 95, 146, 146, 149, 149, 169, 169, 176, 176, 179, 179, 182, 182], "q = (1/2, 1/2, 0)": [24, 24, 24, 24, 28, 28, 30, 30, 32, 32, 35, 35, 48, 48, 50, 50, 52, 52, 54, 54, 58, 58, 65, 65, 67, 67, 72, 72, 72, 72, 76, 76, 81, 81, 84, 84, 88, 88, 97, 97, 98, 98, 147, 147, 149, 149, 169, 169, 171, 171, 179, 179, 187, 187]}, "dispersion_cm-1": {"(ζ, 0, 0)": {"ζ = 0": [-17, 0, 0, 0, 17, 23, 28, 30, 35, 37, 38, 44, 46, 48, 52, 52, 54, 54, 56, 61, 61, 62, 64, 64, 66, 67, 70, 70, 71, 75, 75, 78, 79, 80, 80, 82, 87, 88, 90, 93, 103, 104, 141, 143, 144, 153, 166, 167, 176, 179, 179, 180, 190, 193], "ζ = 1/4*": [-4, 11, 13, 14, 22, 25, 27, 28, 33, 38, 41, 41, 45, 49, 49, 51, 51, 54, 55, 60, 62, 63, 64, 65, 66, 68, 68, 69, 70, 75, 76, 79, 79, 80, 82, 82, 86, 88, 89, 92, 101, 103, 142, 145, 146, 150, 167, 172, 176, 176, 180, 180, 182, 190], "ζ = 1/2": [14, 14, 14, 14, 25, 25, 29, 29, 37, 37, 40, 40, 47, 47, 48, 48, 52, 52, 60, 60, 63, 63, 63, 63, 68, 68, 69, 69, 69, 69, 76, 76, 82, 82, 83, 83, 86, 86, 91, 91, 100, 100, 147, 147, 148, 148, 171, 171, 175, 175, 178, 178, 183, 183]}, "(0, ζ, 0)": {"ζ = 0": [-17, 0, 0, 0, 16, 23, 28, 30, 34, 37, 38, 44, 46, 48, 52, 52, 54, 54, 56, 61, 61, 62, 64, 64, 67, 69, 70, 71, 75, 75, 78, 78, 79, 80, 80, 82, 88, 90, 93, 97, 103, 120, 141, 143, 144, 153, 166, 167, 169, 179, 179, 180, 190, 201], "ζ = 1/4*": [10, 11, 11, 12, 21, 27, 27, 31, 33, 35, 35, 38, 50, 51, 51, 52, 54, 54, 56, 57, 60, 61, 62, 65, 66, 66, 68, 70, 70, 73, 76, 78, 80, 83, 84, 85, 87, 89, 91, 100, 106, 119, 142, 144, 144, 148, 166, 168, 169, 180, 180, 186, 186, 200], "ζ = 1/2": [16, 16, 20, 20, 22, 22, 24, 24, 37, 37, 41, 41, 47, 47, 50, 50, 51, 51, 57, 57, 61, 61, 63, 63, 66, 66, 71, 71, 73, 73, 76, 76, 80, 80, 82, 82, 89, 89, 95, 95, 114, 114, 143, 143, 145, 145, 167, 167, 176, 176, 180, 180, 195, 195]}, "(0, 0, ζ)": {"ζ = 0": [-17, 0, 0, 0, 16, 23, 28, 30, 34, 37, 38, 44, 46, 48, 52, 52, 54, 55, 56, 61, 61, 62, 64, 66, 66, 69, 70, 71, 75, 75, 78, 78, 79, 80, 80, 82, 86, 88, 93, 97, 101, 103, 141, 143, 144, 153, 166, 169, 176, 179, 179, 180, 190, 200], "ζ = 1/4*": [-15, 2, 7, 13, 15, 21, 25, 31, 33, 34, 40, 46, 47, 49, 51, 52, 53, 55, 58, 58, 63, 63, 63, 63, 67, 69, 69, 70, 73, 74, 75, 76, 80, 81, 82, 86, 88, 88, 92, 96, 102, 103, 141, 144, 144, 151, 166, 168, 177, 179, 179, 180, 192, 199], "ζ = 1/2": [-9, -9, 13, 13, 20, 20, 24, 24, 32, 32, 45, 45, 49, 49, 53, 53, 54, 54, 57, 57, 61, 61, 66, 66, 67, 67, 69, 69, 71, 71, 76, 76, 80, 80, 85, 85, 90, 90, 92, 92, 103, 103, 143, 143, 148, 148, 168, 168, 178, 178, 179, 179, 196, 196]}}, "density_of_states": {"bin_width_cm-1": 20, "percent_of_modes": [6, 14, 18, 22, 15, 2, 0, 7, 11, 4, 0], "percent_imaginary": 0.2}, "mean_frequency_cm-1": null, "zero_point_energy_meV_per_atom": null, "vibrational_entropy_J_per_K_mol_atoms": null, "isochoric_heat_capacity_J_per_K_mol_atoms": null}, "structure": {"cell": {"a": 6.47, "b": 7.823, "c": 12.617}, "sites": [["Ga", "4e", 0, 0, 0.1669], ["Th", "2c", 0, 0.5, 0], ["Br", "4g", 0.2545, 0.2033, 0], ["Br", "8h", 0.2415, 0.6657, 0.1583]], "relaxed_in": "r²SCAN+rVV10", "starting_structure": "a calculated one from the Alexandria database"}, "ground_state": {"method": "r²SCAN+rVV10", "program": "our DFT code", "energy_above_hull_meV_per_atom": 98, "magnetic_order": "none"}, "notes_on_the_results": {"notes": ["There are imaginary modes at 2 of the 8 wavevectors that were calculated. The lowest calculated mode is 17i cm⁻¹ at Γ. It has 78% of its kinetic energy on Br and 22% on Ga. So the crystal would probably distort at 0 K, unless zero-point motion prevents it. Heat can make such a structure stable, which harmonic phonons can't show.", "The sums over the modes don't count as values, since they need every mode to be real. With every imaginary mode, which is 0.2% of all, taken as a real one of the same size, the sums over the zone give a mean frequency of 83 cm⁻¹, a zero-point energy of 15.4 meV per atom, and at 298 K an entropy of 53.4 and a heat capacity of 24.5 J/(K·mol of atoms). The lowest gap in the spectrum runs from 120 to 141 cm⁻¹.", "The remaining notes are on the crystal's structure and ground state.", "Another structure of this formula, one built by analogy with a form of In₂ThBr₆, in space group C2/c, lies 28 meV per atom below the crystal."]}, "run_times": {"this_property": ["Our DFT code, r²SCAN+rVV10 single point (18 atoms, 32 k-points): 26 s on 4 vCPUs (Intel Xeon).", "Our DFT code, r²SCAN+rVV10 single point, 73 runs: from 12 s (18 atoms, 32 k-points) to 98 s (36 atoms, 16 k-points) on 16 vCPUs (Intel Xeon), summing to 41 min.", "Our DFT code, r²SCAN DFPT permittivity and Born charges with their ground state (18 atoms, 36 k-points, further k-points of its own for the field's response): 23 s on 16 vCPUs (Intel Xeon).", "phonopy, phonon spectrum and thermal properties from given force constants (18 atoms): 2 s on 4 vCPUs (AMD EPYC).", "phonopy, phonon density of states from given force constants (18 atoms): 1 s on 4 vCPUs (AMD EPYC).", "phonopy, phonon dispersion from given force constants (18 atoms): 1 s on 4 vCPUs (AMD EPYC).", "Together these used 11 vCPU-hours."]}}